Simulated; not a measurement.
{"series": "Displacing an atom A, bonded to 4 X, in crystals AX of the zinc blende structure, with the kick's direction fixed (about 3° off [1 0 0], 53° from pointing at a bonded neighbour)", "what_changes": "the crystal", "about": "These values are gathered from the members' own records, and the series may have further members that aren't given here. A pair of members is compared in the methods that have both. The methods disagree on it if two put it in opposite orders, each by more than any stated margin, and it's otherwise too close to tell if one is within that margin. Signs are counted likewise. A percentage is null where the mean size is within the margin. Agreement between methods doesn't show that they're right.", "quantities": [{"quantity": "the threshold displacement energy for any lasting damage, in eV", "methods_and_checks": ["Molecular dynamics in r²SCAN, in VASP, from rest, in cells of about 140 to 200 atoms. The damage may be among any of the crystal's elements, and not only the struck one. In tetrahedral semiconductors this method passed its check against measurements. It sets r²SCAN's least threshold for a vacancy and an interstitial, over 10 to 16 directions, against one study's least threshold for each atom, as measured by irradiation with electrons: Si in Si, 10.4 against 12.9 eV (−19%, Loferski and Rappaport, Phys. Rev. 111, 432 (1958)); Ge in Ge, 9.52 against 14.5 eV (−34%, Loferski and Rappaport, Phys. Rev. 111, 432 (1958)); C in diamond, 31.1 against 35 eV (−11%, Phys. Rev. B 14, 3690 (1976)); C in SiC (3C), 18 against 21 eV (−14%, Limoge, C. R. Physique 9, 370 (2008)); As in GaAs, 10.4 against 10 eV (+4%, Barry et al., IEEE Trans. Nucl. Sci. 37, 1726 (1990)); P in InP, 10.4 against 8 eV (+30%, Massarani and Bourgoin, Phys. Rev. B 34, 2470 (1986)); Ga in GaN, 23.7 against 19 eV (+25%, IEEE Trans. Nucl. Sci. (2002)). The median error is 19%, against a pass mark of 25%. Of the 13 pairs whose measured values differ by a factor of 1.5 or more, 11 are in the right order, against a mark of 80%, and the error in their log ratios is 32% of those ratios' size, against a mark of 50%. Our rule for an empty site was changed after InP's first results had been seen. That is 7 of the 14 atoms that were planned, and the rest were left out for their cost and their little use in chips. Indium in InP wasn't among them, as its two measurements disagree (3 to 4 eV, and 6.7), but our 10.4 eV is at least 55% over both, and with 6.7 the pairs' order would just miss its mark. Our damage may be among any element and has to last only a picosecond or less, whereas a measurement is put down to one element, and sees only defects that last far longer."], "members": [{"member": "Al in AlAs", "r²SCAN": 23.7}, {"member": "Al in AlSb", "r²SCAN": 13.7, "PBEsol": 12.5}, {"member": "B in BN", "r²SCAN": 34.2}, {"member": "Ga in GaP", "r²SCAN": 18.0}, {"member": "Ga in GaSb", "r²SCAN": 12.5, "RPBE": 11.4}, {"member": "In in InP", "r²SCAN": 16.4}, {"member": "Si in SiGe", "note": "This ordered crystal stands in for the alloy in chips, which is random.", "r²SCAN": 18.0}]}, {"quantity": "the threshold displacement energy for a vacancy and an interstitial, in eV", "methods_and_checks": ["Molecular dynamics in r²SCAN, in VASP, from rest, in cells of about 140 to 200 atoms. The damage may be among any of the crystal's elements, and not only the struck one. In tetrahedral semiconductors this method passed its check against measurements. It sets r²SCAN's least threshold for a vacancy and an interstitial, over 10 to 16 directions, against one study's least threshold for each atom, as measured by irradiation with electrons: Si in Si, 10.4 against 12.9 eV (−19%, Loferski and Rappaport, Phys. Rev. 111, 432 (1958)); Ge in Ge, 9.52 against 14.5 eV (−34%, Loferski and Rappaport, Phys. Rev. 111, 432 (1958)); C in diamond, 31.1 against 35 eV (−11%, Phys. Rev. B 14, 3690 (1976)); C in SiC (3C), 18 against 21 eV (−14%, Limoge, C. R. Physique 9, 370 (2008)); As in GaAs, 10.4 against 10 eV (+4%, Barry et al., IEEE Trans. Nucl. Sci. 37, 1726 (1990)); P in InP, 10.4 against 8 eV (+30%, Massarani and Bourgoin, Phys. Rev. B 34, 2470 (1986)); Ga in GaN, 23.7 against 19 eV (+25%, IEEE Trans. Nucl. Sci. (2002)). The median error is 19%, against a pass mark of 25%. Of the 13 pairs whose measured values differ by a factor of 1.5 or more, 11 are in the right order, against a mark of 80%, and the error in their log ratios is 32% of those ratios' size, against a mark of 50%. Our rule for an empty site was changed after InP's first results had been seen. That is 7 of the 14 atoms that were planned, and the rest were left out for their cost and their little use in chips. Indium in InP wasn't among them, as its two measurements disagree (3 to 4 eV, and 6.7), but our 10.4 eV is at least 55% over both, and with 6.7 the pairs' order would just miss its mark. Our damage may be among any element and has to last only a picosecond or less, whereas a measurement is put down to one element, and sees only defects that last far longer."], "members": [{"member": "Al in AlAs", "r²SCAN": 23.7}, {"member": "Al in AlSb", "r²SCAN": 13.7}, {"member": "B in BN", "r²SCAN": 34.2}, {"member": "Ga in GaP", "r²SCAN": 18.0}, {"member": "Ga in GaSb", "r²SCAN": 13.7}, {"member": "In in InP", "r²SCAN": 16.4}, {"member": "Si in SiGe", "note": "This ordered crystal stands in for the alloy in chips, which is random.", "r²SCAN": 18.0}]}, {"quantity": "the energy stored in the relaxed damage that the weakest damaging kick leaves, in eV", "methods_and_checks": ["Single points in VASP, without spin, on the damage that r²SCAN's molecular dynamics left, relaxed in r²SCAN. The members' damage may be of different kinds. These energies haven't been checked against measurements."], "members": [{"member": "Al in AlAs", "r²SCAN": 6.6, "PBEsol": 5.53, "RPBE": 5.62, "HSE06": 6.75}, {"member": "Al in AlSb", "r²SCAN": 4.79, "PBEsol": 3.81, "RPBE": 3.86, "HSE06": 5.3}, {"member": "B in BN", "r²SCAN": 15.49, "PBEsol": 15.42, "RPBE": 15.45, "HSE06": 15.81}, {"member": "Ga in GaP", "r²SCAN": 6.95, "PBEsol": 6.03, "RPBE": 6.16, "HSE06": 7.13}, {"member": "Ga in GaSb", "r²SCAN": 1.4, "PBEsol": 1.21, "RPBE": 1.25, "HSE06": 1.55}, {"member": "In in InP", "r²SCAN": 6.01, "PBEsol": 5.3, "RPBE": 5.36, "HSE06": 6.19}, {"member": "Si in SiGe", "note": "This ordered crystal stands in for the alloy in chips, which is random.", "r²SCAN": 7.78, "PBEsol": 6.41, "RPBE": 6.62, "HSE06": 8.07}], "agreement": {"margin": 0.2, "all methods": {"on_each_member's_sign": {"agree": 7, "disagree": 0}, "on_each_pair's_order": {"agree": 21, "disagree": 0}}, "PBEsol against r²SCAN": {"on_each_member's_sign": {"agree": 7, "disagree": 0}, "on_each_pair's_order": {"agree": 21, "disagree": 0}, "mean_difference": -0.759, "mean_absolute_difference_as_percent_of_the_mean_size": 10.8, "mean_absolute_difference_in_changes_between_members_as_percent_of_their_mean_size": 12.1}, "RPBE against r²SCAN": {"on_each_member's_sign": {"agree": 7, "disagree": 0}, "on_each_pair's_order": {"agree": 21, "disagree": 0}, "mean_difference": -0.671, "mean_absolute_difference_as_percent_of_the_mean_size": 9.6, "mean_absolute_difference_in_changes_between_members_as_percent_of_their_mean_size": 10.8}, "HSE06 against r²SCAN": {"on_each_member's_sign": {"agree": 7, "disagree": 0}, "on_each_pair's_order": {"agree": 21, "disagree": 0}, "mean_difference": 0.254, "mean_absolute_difference_as_percent_of_the_mean_size": 3.6, "mean_absolute_difference_in_changes_between_members_as_percent_of_their_mean_size": 3.1}}}]}